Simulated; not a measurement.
{"formula": "BiMgPaO6", "space_group": "P312", "property": "spin–orbit splittings at the band edges", "method": {"name": "r²SCAN with spin–orbit coupling", "program": "dft", "known_error": "In our tests on 11 semiconductors with no atom heavier than tellurium, r²SCAN's split-off energies were typically 5% under the measured ones (in Carrier and Wei, arXiv:cond-mat/0403409), while its gaps are usually too narrow, and its spin splittings have had only one test against measurement (Sakano et al., arXiv:1205.3005)."}, "notes": ["The bands, and so the gap, were made self-consistent with spin–orbit coupling, with no atom moved.", "Coordinates of k are in the reciprocal axes of the conventional cell.", "The remaining notes are on the crystal's structure and ground state.", "Few compounds of Pa have been made, so a missing competing phase is likelier than usual.", "Where empty 5f levels set the gap, that in r²SCAN can be far narrower than a hybrid functional's, and we haven't tested it against measurement."], "structure": {"cell": {"a": 5.302, "c": 4.839}, "sites": [["Bi", "1a", 0, 0, 0], ["Mg", "1c", "1/3", "2/3", 0], ["Pa", "1f", "2/3", "1/3", 0.5], ["O", "6l", 0.0052, 0.3341, 0.7627]], "relaxed_in": "r²SCAN", "starting_structure": "a calculated one from the Alexandria database"}, "values": {"r²SCAN_gap_without_the_coupling_eV": 2.2, "r²SCAN_gap_with_the_coupling_eV": 2.14, "valence_top_at": "near k = (0.21, 0.02, 0)", "conduction_bottom_at": "near k = (0.02, 0, 0.02)", "valence_spin_splitting_meV": 33, "conduction_spin_splitting_meV": 16, "conduction_spin_splitting_coefficient_α_eV_Å": 0.25}, "ground_state": {"method": "r²SCAN", "program": "dft", "energy_above_hull_meV_per_atom": 69, "magnetic_order": "none"}, "notes_on_the_results": {"notes": ["Without the coupling, neither edge is a threefold level that lies clear of the other bands, so no split-off energy is given.", "Spins at the valence edge: the band's two branches lie 33 meV apart. The edge is a valley away from the k-points at which time reversal makes them meet, so it has no linear coefficient. Of such points the band comes nearest to the edge at Γ, 164 meV lower, near which its branches part by 2αk, with α of 0.16 eV Å across [0 0 1] and next to nothing along it.", "Spins at the conduction edge: the band's two branches lie 16 meV apart. The edge lies 0.039 Å⁻¹ from Γ, where time reversal makes them meet, and 3.8 meV lower than the band there. Near Γ they part by 2αk, with a linear coefficient α of 0.25 eV Å along [0 0 1] and 0.15 across it. The spins point towards the point or away from it, in a radial pattern, one way where k lies along [0 0 1] and the other way where it lies across that. Their component along any one axis makes up at most 59% of their squared length, with each direction of k weighted by its splitting squared. Rashba's pattern makes up 0% of the spins' squared length, with the same weights."]}, "run_times": {"this_property": ["r²SCAN+SOC single point with band energies (9 atoms, 96 k-points, with a search for the band edges over many further k-points): 6 s on 16 vCPUs (AMD EPYC)."]}}